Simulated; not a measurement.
{"formula": "MgSeO3", "space_group": "Pnma", "property": "spin–orbit splittings at the band edges", "method": {"name": "r²SCAN with spin–orbit coupling", "program": "dft", "known_error": "In our tests on 11 semiconductors with no atom heavier than tellurium, r²SCAN's split-off energies were typically 5% under the measured ones (in Carrier and Wei, arXiv:cond-mat/0403409), while its gaps are usually too narrow, and its spin splittings have had only one test against measurement (Sakano et al., arXiv:1205.3005)."}, "notes": ["The bands, and so the gap, were made self-consistent with spin–orbit coupling, with no atom moved.", "The crystal has an inversion, which with time reversal keeps every level twofold, so no band's spins are split.", "Coordinates of k are in the reciprocal axes of the conventional cell.", "The remaining notes are on the crystal's structure and ground state.", "A real form can lie above another if it is made at high pressure or temperature. DFT can also misrank two forms, as r²SCAN puts rutile above anatase, and hcp Co above bcc.", "The gap in r²SCAN is typically 20 to 30% too narrow, by our tests."], "caution": "The crystal's structure or ground state is in some doubt; see the notes after the results.", "values": {"r²SCAN_gap_without_the_coupling_eV": 4.66, "r²SCAN_gap_with_the_coupling_eV": 4.65, "valence_top_at": "near k = (0, 0.45, 0)", "conduction_bottom_at": "near k = (0, 0.5, 0.48)", "valence_spin_splitting_meV": 0, "valence_spin_splitting_coefficient_α_eV_Å": 0, "conduction_spin_splitting_meV": 0, "conduction_spin_splitting_coefficient_α_eV_Å": 0}, "structure": {"cell": {"a": 5.933, "b": 7.664, "c": 5.004}, "sites": [["Mg", "4a", 0, 0, 0], ["Se", "4c", 0.0225, 0.25, 0.4819], ["O", "4c", 0.0691, 0.25, 0.8208], ["O", "8d", 0.1825, 0.0787, 0.3619]], "relaxed_in": "r²SCAN", "starting_structure": "a calculated one from the Materials Project"}, "ground_state": {"method": "r²SCAN", "program": "dft", "energy_above_hull_meV_per_atom": 37, "magnetic_order": "none"}, "notes_on_the_results": {"notes": ["Without the coupling, neither edge is a threefold level that lies clear of the other bands, so no split-off energy is given.", "The remaining notes are on the crystal's structure and ground state.", "The crystal lies 37 meV per atom above another structure of this formula, one built by analogy with a form of NiSeO₃, in space group C2/c."]}, "run_times": {"this_property": ["r²SCAN+SOC single point with band energies (20 atoms, 54 k-points, with a search for the band edges): 2.8 min on 16 vCPUs (AMD EPYC)."]}}